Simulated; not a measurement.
{"material": "amorphous SiO₂/largely crystalline HfO₂ with an oxide layer of Tm", "family": "dipole layers between amorphous silica and largely crystalline hafnia", "design": {"dopant": "Tm", "codopant": null, "share": 50}, "added_cations_1e14_per_cm2": {"Tm": 7.26}, "method": "Learned potentials made this structure. NEP89 quenched the two films, and PET-MAD relaxed them, and then, with every mass set to 25 u, melted the middle of the stack at 5000 K, held it at 3200 K for 4.5 ps, cooled it to 1400 K in 9 ps and then to 100 K, and relaxed it. r²SCAN in our DFT code at 500 eV (PAW, Γ point, dipole correction) then relaxed it for up to 12 steps, towards 0.12 eV/Å. Atoms tagged 0 stayed where the potentials put them, and those tagged 2 moved as one body. The undoped stacks' and crystalline oxides' values were calculated beforehand in our DFT code, with the same PAW files. A threshold shift is the vacuum step of a blank, which is the same stack with a layer of HfO₂, less this stack's. The learned potential is poor for open 4f shells, so it melted Lu in place of Tm, and only the DFT relaxation tells the two apart. There Tm is trivalent, with its 4f electrons held in the core, so their levels are left out of the gap.", "check_against_measurements": "This method missed its check: for six elements, differences between mean shifts were 0.32 V off, where 0.25 was allowed and predicting no change gives 0.44. That supports a large change's direction, and not its size. The other quantities are unchecked. No measured shift was compared for Tm.", "limits": "There is no silicon channel, gate metal or fixed charge, and the layer was put at the interface by hand. The potentials have no explicit long-range electrostatics. PET-MAD's energies favour large dipoles more than r²SCAN's do, so it probably exaggerates differences between layers. The slab's free faces can set its gap. The melt's height is fixed by an assumed volume for each oxide, which the added thickness mostly repeats.", "note": "This is one small glass. Its step scatters from glass to glass by 0.6 to 1.2 V, depending on the layer, so only the mean of many is a prediction. A state's shares are as our DFT code divides it among the atoms, and another division would give other shares.", "caution": "Some of these results are doubtful; see the notes after them.", "zero_of_the_shifts": "The blank only adds HfO₂ to HfO₂, which should shift nothing, yet its vacuum step lies 0.26 ± 0.05 V from that of the stack with no layer, for an unknown cause. So the zero of these shifts is unsure by about that much, and those from the blank were mostly more negative than the measured ones.", "threshold_shift_of_all_cells_V": {"mean": -0.266, "standard_error": 0.083, "cells": 126, "mean_from_the_stack_with_no_layer": -0.01}, "r2SCAN": {"vacuum_step_hafnia_less_silica_eV": 1.028, "slab_gap_eV": 1.584, "highest_filled_state_shares": {"O": 0.94, "Si": 0.0, "Hf": 0.01, "Tm": 0.05}, "lowest_empty_state_shares": {"O": 0.51, "Si": 0.48, "Hf": 0.0, "Tm": 0.0}, "threshold_shift_V": -2.621, "largest_force_left_eV_per_angstrom": 0.51, "dopants": {"Tm": {"effective_coordination_number": 5.4, "oxygen_bond_angstrom": 2.225, "share_of_its_oxygens_on_Si": 0.48, "share_of_its_oxygens_on_Hf": 0.52}}, "Si_O_Si_bridges": 41, "oxygens_on_one_Si": 13, "O_O_bonds": 0}, "structure_from_the_learned_potentials": {"cell_angstrom": [10.5, 10.5, 29.0], "elements": "O O O Si O O Si O O Si Si Si O O Si Si O Si O Si O Si Si Si O O Si O Si O O O Si Si O O Si O O Si O O Si O O O O O O O O O O Si O Si Si O O Si O O O O O O O O Si O O O O O O O Hf Hf Hf Hf Hf Hf O Hf O Hf O O O O Hf O Hf O O O Hf O O Hf O O O O O O Hf Hf O O O O Hf Hf O O O O O O O O O O Hf O O O O O Hf Hf Hf Hf O Hf O Hf O O O O O Hf Tm O O O O O O Tm Tm Tm O O Tm Tm O O O O Tm Tm", "tags": "10010000100000111011110111110010001010000100001011110011000110000111010121122221211111121222112222112211111121212121211121222121221122221212122111111111111111111111", "positions_angstrom": [[8.542, 7.26, 14.091], [1.394, 6.51, 7.405], [8.62, 4.161, 5.148], [10.274, 7.704, 11.01], [8.257, 10.079, 8.688], [5.277, 7.773, 5.62], [3.845, 8.242, 6.188], [9.301, 0.424, 6.586], [4.959, 8.169, 10.236], [4.896, 7.31, 8.898], [1.675, 0.043, 8.774], [8.517, 4.153, 8.276], [9.757, 8.275, 7.319], [2.667, 0.768, 7.736], [8.394, 9.994, 10.371], [7.037, 0.008, 14.935], [6.608, 8.94, 15.05], [6.628, 7.547, 6.474], [4.364, 5.817, 9.211], [1.987, 9.872, 11.727], [4.345, 2.342, 12.521], [10.366, 3.44, 13.421], [4.367, 3.67, 6.191], [4.256, 7.805, 11.71], [7.115, 10.181, 11.364], [7.994, 5.525, 12.258], [8.208, 4.19, 11.402], [10.297, 6.604, 12.174], [2.022, 5.938, 6.023], [6.277, 7.185, 8.04], [9.431, 0.56, 10.952], [3.202, 4.806, 6.056], [3.911, 0.792, 6.726], [8.727, 9.536, 7.237], [5.491, 2.246, 10.187], [3.847, 7.892, 7.792], [9.2, 6.074, 13.265], [3.892, 2.138, 5.768], [4.679, 3.568, 7.78], [0.535, 7.675, 8.126], [0.061, 2.708, 6.317], [8.186, 4.552, 9.811], [7.195, 4.681, 5.818], [7.486, 8.92, 6.406], [1.434, 8.998, 8.37], [0.747, 5.16, 5.306], [9.781, 4.813, 14.088], [3.81, 9.864, 5.945], [0.095, 7.064, 9.555], [5.18, 4.639, 11.359], [7.073, 3.061, 11.908], [0.83, 8.847, 11.35], [7.202, 4.192, 7.356], [10.064, 4.243, 5.968], [9.529, 3.386, 11.912], [3.81, 5.188, 10.61], [5.148, 2.332, 8.708], [7.341, 6.294, 5.757], [0.371, 0.977, 8.572], [5.442, 3.094, 11.685], [2.233, 0.283, 10.3], [2.702, 7.331, 5.433], [9.688, 4.899, 7.419], [8.979, 2.593, 8.392], [5.714, 4.137, 5.34], [3.333, 9.08, 12.051], [2.879, 3.91, 10.39], [8.798, 8.418, 10.892], [9.943, 1.676, 7.441], [3.302, 6.481, 11.464], [5.21, 1.019, 7.722], [1.677, 0.514, 12.799], [9.948, 0.902, 23.852], [4.726, 9.752, 18.191], [9.908, 4.51, 20.152], [1.198, 3.296, 21.836], [2.951, 4.713, 22.317], [1.198, 2.05, 23.424], [8.204, 7.295, 23.427], [9.943, 5.411, 18.204], [6.45, 4.714, 22.317], [8.215, 3.003, 19.707], [2.97, 9.795, 20.178], [8.015, 8.423, 19.765], [3.004, 7.236, 20.108], [3.029, 0.509, 18.035], [6.411, 7.221, 20.062], [8.21, 8.544, 21.845], [10.032, 6.667, 16.476], [1.2, 5.823, 22.037], [9.951, 9.959, 22.33], [1.202, 8.545, 21.844], [1.186, 2.902, 19.677], [8.431, 6.857, 18.591], [9.954, 8.591, 23.806], [2.95, 8.593, 23.8], [8.2, 2.048, 23.422], [2.948, 3.346, 23.792], [2.838, 0.876, 15.994], [6.513, 5.777, 18.59], [9.949, 3.344, 23.797], [4.699, 0.575, 22.033], [9.968, 9.431, 19.932], [8.467, 10.24, 14.124], [6.465, 9.766, 20.168], [7.869, 9.405, 18.004], [4.679, 8.357, 19.682], [1.232, 7.803, 16.432], [4.701, 5.827, 22.029], [8.251, 1.518, 18.209], [6.447, 3.344, 23.788], [2.953, 4.344, 20.202], [2.948, 9.961, 22.326], [6.388, 0.513, 18.333], [2.954, 6.15, 23.845], [6.446, 4.444, 20.181], [8.202, 0.571, 22.038], [6.692, 6.253, 16.566], [1.936, 9.131, 17.885], [3.014, 1.911, 19.611], [2.949, 0.905, 23.848], [5.396, 7.583, 12.772], [1.197, 0.573, 22.039], [4.697, 3.301, 21.834], [6.449, 9.962, 22.326], [6.368, 1.952, 19.809], [6.451, 6.151, 23.844], [1.397, 8.773, 14.801], [8.205, 3.296, 21.836], [8.202, 5.824, 22.033], [9.82, 0.329, 18.319], [4.677, 3.113, 19.577], [4.698, 2.051, 23.418], [4.703, 7.297, 23.424], [9.95, 6.149, 23.85], [9.951, 4.71, 22.322], [0.826, 6.851, 18.744], [1.201, 7.296, 23.428], [1.094, 4.201, 18.132], [6.452, 8.593, 23.797], [4.75, 6.925, 18.239], [4.701, 8.549, 21.841], [6.447, 0.904, 23.846], [1.459, 8.456, 19.772], [4.776, 1.874, 15.437], [4.776, 4.495, 18.07], [9.923, 2.046, 14.09], [6.634, 0.776, 16.293], [2.682, 6.429, 16.455], [1.075, 1.292, 18.186], [6.282, 0.99, 13.877], [8.342, 1.267, 12.653], [0.938, 0.28, 15.002], [2.832, 5.746, 18.593], [1.418, 3.52, 13.141], [10.181, 9.929, 16.583], [2.376, 2.385, 11.798], [8.129, 7.769, 16.293], [8.178, 4.321, 18.158], [4.752, 1.783, 17.771], [9.938, 1.889, 20.003], [4.73, 3.847, 15.191], [7.205, 8.545, 12.94], [4.694, 5.637, 16.077]]}, "structure_after_r2SCAN": {"cell_angstrom": [10.5, 10.5, 29.0], "elements": "O O O Si O O Si O O Si Si Si O O Si Si O Si O Si O Si Si Si O O Si O Si O O O Si Si O O Si O O Si O O Si O O O O O O O O O O Si O Si Si O O Si O O O O O O O O Si O O O O O O O Hf Hf Hf Hf Hf Hf O Hf O Hf O O O O Hf O Hf O O O Hf O O Hf O O O O O O Hf Hf O O O O Hf Hf O O O O O O O O O O Hf O O O O O Hf Hf Hf Hf O Hf O Hf O O O O O Hf Tm O O O O O O Tm Tm Tm O O Tm Tm O O O O Tm Tm", "tags": "10010000100000111011110111110010001010000100001011110011000110000111010121122221211111121222112222112211111121212121211121222121221122221212122111111111111111111111", "positions_angstrom": [[8.445, 7.582, 13.676], [1.394, 6.51, 7.405], [8.62, 4.161, 5.148], [10.239, 7.718, 10.967], [8.257, 10.079, 8.688], [5.277, 7.773, 5.62], [3.845, 8.242, 6.188], [9.301, 0.424, 6.586], [4.955, 8.05, 10.323], [4.896, 7.31, 8.898], [1.675, 0.043, 8.774], [8.517, 4.153, 8.276], [9.757, 8.275, 7.319], [2.667, 0.768, 7.736], [8.366, 9.995, 10.331], [6.586, 0.186, 14.424], [5.967, 9.2, 14.415], [6.628, 7.547, 6.474], [4.295, 5.833, 9.082], [1.882, 9.894, 11.83], [4.144, 2.563, 12.474], [10.24, 3.6, 13.357], [4.367, 3.67, 6.191], [4.02, 7.713, 11.686], [7.002, 10.179, 11.161], [7.89, 5.694, 12.149], [8.116, 4.337, 11.344], [10.289, 6.589, 12.105], [2.022, 5.938, 6.023], [6.277, 7.185, 8.04], [9.373, 0.575, 10.922], [3.202, 4.806, 6.056], [3.911, 0.792, 6.726], [8.727, 9.536, 7.237], [5.396, 2.271, 10.207], [3.847, 7.892, 7.792], [9.105, 6.235, 13.174], [3.892, 2.138, 5.768], [4.679, 3.568, 7.78], [0.535, 7.675, 8.126], [0.061, 2.708, 6.317], [8.152, 4.65, 9.754], [7.195, 4.681, 5.818], [7.486, 8.92, 6.406], [1.434, 8.998, 8.37], [0.747, 5.16, 5.306], [9.567, 4.932, 14.024], [3.81, 9.864, 5.945], [0.088, 7.041, 9.534], [5.023, 4.698, 11.206], [6.991, 3.23, 11.81], [0.755, 8.888, 11.292], [7.202, 4.192, 7.356], [10.064, 4.243, 5.968], [9.432, 3.516, 11.841], [3.66, 5.192, 10.428], [5.148, 2.332, 8.708], [7.341, 6.294, 5.757], [0.371, 0.977, 8.572], [5.35, 3.205, 11.68], [2.224, 0.238, 10.292], [2.702, 7.331, 5.433], [9.688, 4.899, 7.419], [8.979, 2.593, 8.392], [5.714, 4.137, 5.34], [3.258, 9.074, 12.031], [2.716, 3.951, 10.156], [8.76, 8.416, 10.795], [9.943, 1.676, 7.441], [3.053, 6.47, 11.264], [5.21, 1.019, 7.722], [1.508, 0.749, 12.602], [10.018, 1.381, 23.113], [4.784, 10.247, 17.539], [10.009, 4.973, 19.386], [1.268, 3.774, 21.097], [3.021, 5.191, 21.579], [1.268, 2.529, 22.685], [8.274, 7.773, 22.688], [10.022, 5.878, 17.414], [6.52, 5.192, 21.578], [8.254, 3.518, 18.97], [2.998, 10.264, 19.433], [8.078, 8.864, 19.072], [3.079, 7.68, 19.312], [3.11, 0.97, 17.42], [6.476, 7.664, 19.257], [8.28, 9.023, 21.106], [10.15, 7.061, 15.663], [1.27, 6.302, 21.298], [10.021, 10.438, 21.591], [1.272, 9.023, 21.105], [1.222, 3.447, 18.948], [8.634, 7.394, 17.866], [10.024, 9.07, 23.068], [3.02, 9.072, 23.061], [8.27, 2.526, 22.683], [3.018, 3.824, 23.054], [3.027, 1.38, 15.398], [6.546, 6.233, 17.767], [10.019, 3.822, 23.059], [4.769, 1.053, 21.295], [10.041, 9.909, 19.232], [8.117, 10.245, 13.934], [6.515, 10.215, 19.476], [7.914, 9.949, 17.376], [4.745, 8.789, 18.932], [1.337, 8.222, 15.71], [4.771, 6.306, 21.29], [8.254, 2.029, 17.466], [6.517, 3.823, 23.049], [2.99, 4.836, 19.452], [3.018, 10.44, 21.588], [6.427, 1.002, 17.758], [3.024, 6.629, 23.107], [6.574, 4.924, 19.453], [8.272, 1.05, 21.299], [6.877, 6.85, 15.869], [2.083, 9.585, 17.112], [2.961, 2.394, 18.905], [3.019, 1.383, 23.11], [5.068, 7.32, 12.82], [1.267, 1.051, 21.3], [4.767, 3.779, 21.095], [6.519, 10.44, 21.587], [6.45, 2.44, 19.202], [6.521, 6.629, 23.106], [1.391, 9.251, 14.062], [8.275, 3.774, 21.097], [8.272, 6.302, 21.295], [9.806, 0.804, 17.666], [4.731, 3.606, 18.924], [4.768, 2.529, 22.679], [4.773, 7.776, 22.685], [10.02, 6.628, 23.111], [10.021, 5.189, 21.583], [0.94, 7.328, 17.898], [1.271, 7.774, 22.69], [1.168, 4.662, 17.338], [6.522, 9.071, 23.059], [4.819, 7.45, 17.392], [4.771, 9.028, 21.103], [6.517, 1.383, 23.108], [1.533, 8.896, 19.013], [4.817, 2.56, 14.921], [4.888, 4.966, 17.455], [9.809, 2.19, 14.01], [6.407, 1.095, 15.715], [2.811, 6.917, 15.612], [1.047, 1.656, 17.187], [6.191, 1.324, 13.325], [8.287, 1.381, 12.55], [1.033, 0.766, 14.819], [2.989, 6.184, 17.738], [1.287, 3.69, 13.053], [10.184, 10.008, 16.067], [2.207, 2.517, 11.659], [8.431, 8.449, 15.728], [8.251, 4.82, 17.403], [4.799, 2.307, 17.22], [10.022, 2.338, 19.203], [5.148, 4.551, 14.478], [6.885, 8.518, 12.57], [4.919, 6.557, 14.995]]}, "notes_on_the_results": {"known_limit": "Where our DFT code holds a lanthanide's 4f shell in the core, it uses pslibrary's PAW files with an added f projector. That projector was set by agreement with VASP, so a repeat in VASP isn't wholly independent. "}, "run_times": ["melt and quench of 2 cells with the learned potential PET-MAD, 64 runs (164 atoms): 2,026 to 4,630 s each on 4 vCPUs (AMD EPYC, Intel Xeon).", "r²SCAN relaxation in our DFT code, 127 runs (164 atoms): 117 to 1,345 s each on 16 vCPUs (AMD EPYC, Intel Xeon).", "HSE06 single point in our DFT code, 4 runs (164 atoms): 503 to 930 s each on 16 vCPUs (AMD EPYC, Intel Xeon)."]}